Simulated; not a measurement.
{"formula": "Li3PaSn2S6", "space_group": "C2/m", "property": "spin–orbit splittings at the band edges", "method": {"name": "r²SCAN with spin–orbit coupling", "program": "dft", "known_error": "In our tests on 11 semiconductors with no atom heavier than tellurium, r²SCAN's split-off energies were typically 5% under the measured ones (in Carrier and Wei, arXiv:cond-mat/0403409), while its gaps are usually too narrow, and its spin splittings have had only one test against measurement (Sakano et al., arXiv:1205.3005)."}, "notes": ["The bands, and so the gap, were made self-consistent with spin–orbit coupling, with no atom moved.", "The crystal has an inversion, which with time reversal keeps every level twofold, so no band's spins are split.", "Coordinates of k are in the reciprocal axes of the conventional cell.", "The remaining notes are on the crystal's structure and ground state.", "Few compounds of Pa have been made, so a missing competing phase is likelier than usual.", "With spin–orbit coupling a gap in r²SCAN is usually too narrow, so it needn't be nearer the real one than the gap without."], "structure": {"cell": {"a": 6.991, "b": 12.264, "c": 6.489, "beta": 110.48}, "sites": [["Li", "2a", 0, 0, 0], ["Li", "4g", 0, 0.3492, 0], ["Pa", "2d", 0, 0.5, 0.5], ["Sn", "4h", 0, 0.1693, 0.5], ["S", "4i", 0.2661, 0, 0.7445], ["S", "8j", 0.2355, 0.346, 0.753]], "relaxed_in": "r²SCAN", "starting_structure": "a calculated one from the Alexandria database"}, "values": {"r²SCAN_gap_without_the_coupling_eV": 1.04, "r²SCAN_gap_with_the_coupling_eV": 0.9, "valence_top_at": "zone-boundary point k = (0, 1, 0)", "conduction_bottom_at": "near k = (0.67, 0, −0.08)", "valence_spin_splitting_meV": 0, "valence_spin_splitting_coefficient_α_eV_Å": 0, "conduction_spin_splitting_meV": 0, "conduction_spin_splitting_coefficient_α_eV_Å": 0}, "ground_state": {"method": "r²SCAN", "program": "dft", "energy_above_hull_meV_per_atom": 48, "magnetic_order": "none"}, "notes_on_the_results": {"notes": ["Without the coupling, neither edge is a threefold level that lies clear of the other bands, so no split-off energy is given.", "The remaining notes are on the crystal's structure and ground state.", "At its size, the gap in r²SCAN is typically 20 to 40% too narrow, by our tests, and can be under half the real one."]}, "run_times": {"this_property": ["r²SCAN+SOC single point with band energies (12 atoms, 36 k-points, with a search for the band edges over many further k-points): 13 s on 16 vCPUs (Intel Xeon)."]}}